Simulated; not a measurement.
{"formula": "NaY(PO4)F", "space_group": "C2/m", "property": "Seebeck coefficient against doping and temperature", "of": {"carriers": "electrons"}, "method": {"name": "Boltzmann equation at a constant relaxation time, on r²SCAN's bands with spin–orbit coupling", "program": "The DFT code and BoltzTraP2 26.3.1", "known_error": "In our only tests with gaps over 1 eV in r²SCAN, on three oxides and TiCoSb, whose gaps reach 2.2 eV, it fell short of all 14 measured coefficients, typically by a third."}, "notes": ["BoltzTraP2 interpolated the bands from 132 k-points that symmetry leaves distinct, and misses further points near the edges by about 1 meV.", "Each mass is that of one parabolic band with as many electrons and the same conductivity or Seebeck coefficient.", "The values without an axis are for grains of all orientations side by side. In so low a symmetry the axes are the conductivity's principal ones, which are found anew at each doping and temperature.", "While one sign of carrier conducts, the coefficient depends on how the relaxation time changes with energy, and not on its length. The second set of values has scattering in proportion to the density of states, which in doped crystals missed measurements by more, nearly always falling short, and sometimes had the wrong sign.", "The highest power factor is sought among the dopings of 10¹⁷ to 10²¹ per cm³ that give the coefficient the carriers' own sign, and leave the Fermi level within 0.5 eV of the gap.", "Doping only moves the Fermi level in the static crystal's bands, which is crude at 10²¹ per cm³. Phonon drag and polarons are left out, and whether the crystal can be so doped or so heated isn't calculated.", "The remaining notes are on the crystal's structure and ground state.", "The gap in r²SCAN is typically 20 to 30% too narrow, by our tests."], "caution": "Some of these results are doubtful; see the notes after them.", "structure": {"cell": {"a": 8.916, "b": 6.936, "c": 6.472, "beta": 105.99}, "sites": [["Na", "4g", 0, 0.205, 0], ["Y", "4i", 0.2172, 0, 0.6175], ["P", "4i", 0.346, 0, 0.2233], ["O", "4i", 0.2411, 0, 0.992], ["O", "4i", 0.4821, 0, 0.7744], ["O", "8j", 0.1938, 0.3243, 0.6544], ["F", "4i", 0.0192, 0, 0.3096]], "relaxed_in": "r²SCAN", "starting_structure": "a calculated one from the Materials Project"}, "values": {"net_doping_per_cm3": [1e+18, 1e+19, 1e+20, 1e+21], "seebeck_coefficient_microvolt_per_K": {"300 K": [-409, -218, -74, null], "600 K": [-502, -306, -131, -41], "900 K": [-559, -362, -178, -69]}, "seebeck_coefficient_with_scattering_by_density_of_states_microvolt_per_K": {"300 K": [-358, -173, -51, null], "600 K": [-452, -258, -95, 52], "900 K": [-507, -311, -130, 22]}, "seebeck_coefficient_by_axis_microvolt_per_K": {"best conducting": {"300 K": [-408, -218, -74, null], "600 K": [-502, -307, -133, -45], "900 K": [-561, -365, -182, -70]}, "second": {"300 K": [-409, -219, -76, null], "600 K": [-503, -308, -131, -53], "900 K": [-561, -364, -180, -86]}, "third": {"300 K": [-409, -218, -73, null], "600 K": [-500, -305, -128, -20], "900 K": [-554, -357, -171, -44]}}, "conductivity_over_relaxation_time_1e18_per_ohm_m_s": {"300 K": [0.053, 0.53, 5.1, null], "600 K": [0.051, 0.51, 5.0, 25], "900 K": [0.047, 0.47, 4.4, 21]}, "conductivity_over_relaxation_time_by_axis_1e18_per_ohm_m_s": {"best conducting": {"300 K": [0.058, 0.57, 5.5, null], "600 K": [0.056, 0.56, 5.4, 30], "900 K": [0.052, 0.51, 4.8, 25]}, "second": {"300 K": [0.053, 0.52, 5.1, null], "600 K": [0.051, 0.51, 5.1, 24], "900 K": [0.047, 0.47, 4.5, 22]}, "third": {"300 K": [0.048, 0.48, 4.6, null], "600 K": [0.046, 0.46, 4.5, 20], "900 K": [0.042, 0.42, 3.9, 17]}}, "fermi_level_above_the_conduction_band_bottom_eV": {"300 K": [-0.06, 0.01, 0.14, null], "600 K": [-0.17, -0.05, 0.13, 0.45], "900 K": [-0.31, -0.13, 0.09, 0.39]}, "conductivity_mass_in_electron_masses": {"300 K": [0.53, 0.54, 0.56, null], "600 K": [0.55, 0.55, 0.57, 1.1], "900 K": [0.6, 0.6, 0.64, 1.3]}, "seebeck_mass_in_electron_masses": {"300 K": [0.52, 0.52, 0.55, null], "600 K": [0.53, 0.54, 0.54, 0.68], "900 K": [0.55, 0.56, 0.57, 0.78]}, "highest_power_factor_over_relaxation_time_1e10_W_per_m_K2_s": {"300 K": 3.0, "600 K": 8.5, "900 K": 14}, "doping_at_that_power_factor_per_cm3": {"300 K": 4e+19, "600 K": 9e+19, "900 K": 2e+20}, "seebeck_coefficient_at_that_power_factor_microvolt_per_K": {"300 K": -119, "600 K": -136, "900 K": -149}, "gap_of_these_bands_eV": 6.43}, "ground_state": {"method": "r²SCAN", "program": "dft", "energy_above_hull_meV_per_atom": 2, "magnetic_order": "none"}, "notes_on_the_results": {"notes": ["The bands have a gap of 6.43 eV, against a gap of 6.43 eV without spin–orbit coupling.", "Within 0.3 eV of their bottom, the conduction bands have minima at Γ (one valley).", "A null Seebeck coefficient at one doping is where the Fermi level would lie over 0.5 eV beyond the gap, which wasn't calculated."]}, "run_times": {"this_property": ["r²SCAN+SOC single point with band energies, 3 runs (16 atoms, 48 k-points): from 18 s (bands at 5 k-points) to 51 s (bands at 70 k-points) on 16 vCPUs (Intel Xeon), summing to 1.7 min.", "BoltzTraP2, band interpolation and Boltzmann transport (16 atoms, 10 bands, 132 irreducible k-points): 6 s on 4 vCPUs (AMD EPYC).", "BoltzTraP2, band interpolation and search for valleys (16 atoms, 10 bands, 132 irreducible k-points): 3 s on 4 vCPUs (AMD EPYC).", "Together these used 28 vCPU-minutes."]}}